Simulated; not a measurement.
{"property": "how strain changes a hop's barrier", "host": "polar orthorhombic HfO2", "formula": "HfO2", "defect": "an interstitial N", "symbol": "N_i", "method": "Plane-wave PAW DFT, in a supercell of 144 sites with one k-point away from Γ, Gaussian smearing of 0.01 eV and no symmetry, at 0 K and without vibrations, dispersion or spin–orbit coupling. The starts are the lowest form and the highest saddle of the lowest path for long-range travel that a search with elastic bands had found in r²SCAN, without strain and with an older build. r²SCAN relaxed the atoms to 0.005 eV/Å without strain, and to 0.01 at each strain of the series. The saddle, to twice those forces, came from a minimum-mode search that tested its curvature and order once but not its ends, and was mostly followed by relaxations across that mode and our own Newton steps along it. HSE06 and PBEsol each moved the atoms again, without strain. Each method has its own lattice and elastic constants, and its cutoff's middle is 570 eV in r²SCAN, 510 eV in HSE06 and 510 eV in PBEsol. Each relaxed cell was searched for lower electronic states. A strained one starts from the unstrained structure and magnetic order, so another form may come lower under strain. Dipoles come from the stress less the perfect supercell's, averaged over the defect's own symmetry. Charged formation energies have Kumagai and Oba's correction, with r²SCAN's static permittivity and its slope in the strain. Their dipoles take the band edge's own slope, in place of the program's estimated offset. A barrier is a plain difference of energies.", "known_error": "This kind missed its check against measurements. The main methods missed five measured migration volumes, all small, by 93% of their mean size on average. Only one was in a host with a gap, germanium, where r²SCAN has the right sign but over twice the size. No saddle's anisotropy was checked. A migration volume can depend on the supercell's size, mostly in oxides and Ge. In r²SCAN a larger supercell changed 13 of 77 migration volumes by over 10% and 0.5 Å³, with a median of 19% among those. Ten of them were among the 32 in oxides, and two among the five in Ge.", "definitions": "Strain and stress are positive in tension. The conventional cell's a lies along x and its b in the plane of x and y, and tensors are listed as xx, yy, zz, yz, xz and xy. The elastic dipole is minus the formation energy's slope in the strain, with the atoms' chemical potentials fixed. The relaxation volume is that energy's slope in the pressure, where 1 Å³ is 6.24 meV/GPa. It's the crystal's change of volume at a fixed number of sites. An atom's listed neighbours are only its nearest, and may leave out bonds that are over about a tenth longer. A charged defect's values depend on where its electrons go, and have the Fermi level tied to the valence band's top unless they name the conduction band. Where a strain splits either edge, dipoles and slopes take its mean. The barrier is the saddle's energy over the lowest form's, which needn't lie beside it, and leaves out the defect's formation. The migration dipole is the saddle's less the mean over the lowest form's orientations, and a positive migration volume means that pressure raises the barrier. Under biaxial strain the crystal is a film on the named plane with a free face, and under uniaxial stress a bar along the named direction with free sides, both by linear elasticity.", "notes": ["In its lowest form the added N has taken a site of O, and the lattice nearby has made room for the O that it ousted.", "In the search its energy depended noticeably on the supercell's size.", "Another saddle on the path lay within 0.15 eV of this one, and could become the highest under strain.", "Another form lay within 0.15 eV of the lowest, and could fall below it under strain.", "This charge needn't be the stable one at a given Fermi level.", "The series changes the barrier by more than the margin at which the search met another path's top. No such rival was strained, so at the larger strains this needn't be the barrier to travel.", "Without strain, one such path runs only along one line, or any equivalent one, and the search found none as low that spreads further.", "At a biaxial strain of -2% in r²SCAN, the lowest form may have changed its form, as an atom moved 0.59 Å and its energy is 35 meV lower than the stresses account for.", "The series has no value for the saddle at a biaxial strain of +2%, since the search left this saddle."], "host_crystal": {"space_group": "Pca2_1", "a_b_c_Å": {"r²SCAN": [5.246, 5.03, 5.059], "HSE06": [5.245, 5.034, 5.061], "PBEsol": [5.228, 5.018, 5.042]}, "volume_per_atom_Å3": {"r²SCAN": 11.12, "HSE06": 11.14, "PBEsol": 11.02}, "bulk_modulus_GPa": {"r²SCAN": 223, "HSE06": 222, "PBEsol": 222}, "elastic_constants_in_r²SCAN_GPa": {"C11": 391, "C12": 149, "C13": 112, "C22": 419, "C23": 134, "C33": 411, "C44": 98, "C55": 94, "C66": 138}, "band_gap_eV": {"r²SCAN": 4.94, "HSE06": 6.09, "PBEsol": 4.34}, "gap_under_pressure_meV_per_GPa": {"r²SCAN": 11.1, "HSE06": 8.8, "PBEsol": 11.4}}, "lowest_form": {"charge": -3, "net_spin_μB": 0, "structure_in_r²SCAN": {"point_group_within_0.1_Å": "1", "in_words": "One N has 4 Hf at 2.09 to 2.18 Å, and lies on a site of O, which in the perfect crystal has 4 neighbours at a mean 2.18 Å. One O lies between the sites, with 3 Hf at 2.04 to 2.09 Å and 3 O at 2.33 to 2.42 Å. One O lies between the sites, with 3 Hf at 2.06 to 2.17 Å and 3 O at 2.33 to 2.38 Å. A site of O, which in the perfect crystal has 3 neighbours at a mean 2.10 Å, is empty, with 1 Hf at 1.89 Å and 2 Hf at 2.12 to 2.19 Å from its middle. The host's other largest moves are O by 0.47 Å and O by 0.40 Å.", "nearest_atoms_Å": ["N 0.54 1.74 -0.53", "O -0.41 -0.10 1.26", "O 0.02 -1.14 -0.77", "Hf -0.95 -2.01 0.83", "Hf -0.60 0.49 -1.85", "Hf 1.52 0.53 0.86", "Hf -0.63 0.47 3.27", "Hf 1.91 2.77 -1.74", "Hf 1.77 -2.06 -1.65", "Hf -0.97 2.72 0.70", "O 1.09 -0.51 -2.77", "O -1.52 -1.36 2.94", "O 0.68 -3.42 -0.52", "O 1.29 -0.35 2.97"]}, "Bader_charges_and_volumes_in_r²SCAN": "N -1.77 e and 12.7 Å³; O -1.31 e and 10.2 Å³; O -1.32 e and 10.7 Å³; the perfect host's Hf +2.74 e and 9.8 Å³; the perfect host's O -1.37 e and 11.8 Å³", "elastic_dipole_eV": {"r²SCAN": [5.7, 15.9, 25.7, -3.4, 2.4, 2.4], "HSE06": [5.8, 16.2, 25.3, -3.4, 2.2, 2.3], "PBEsol": [5.4, 14.8, 24.3, -3.8, 2.1, 1.8]}, "relaxation_volume_Å3": {"r²SCAN": 11.3, "HSE06": 11.2, "PBEsol": 10.9}, "relaxation_volume_with_the_Fermi_level_at_the_conduction_band_Å3": {"r²SCAN": 5.9, "HSE06": 7.0, "PBEsol": 5.5}}, "saddle": {"charge": -3, "net_spin_μB": 0, "structure_in_r²SCAN": {"point_group_within_0.1_Å": "1", "in_words": "One N lies between the sites, with 3 Hf at 2.00 to 2.08 Å. One O lies between the sites, with 2 Hf at 2.02 to 2.03 Å and 1 Hf at 2.29 Å. One O lies between the sites, with 3 Hf at 2.03 to 2.13 Å and 1 O at 2.37 Å. A site of O, which in the perfect crystal has 3 neighbours at a mean 2.10 Å, is empty, with 3 Hf at 2.08 to 2.21 Å from its middle. A site of O, which in the perfect crystal has 3 neighbours at a mean 2.10 Å, is empty, with 3 Hf at 1.97 to 2.11 Å from its middle. The host's other largest moves are O by 0.87 Å, O by 0.61 Å, O by 0.49 Å and O by 0.46 Å.", "nearest_atoms_Å": ["O 1.48 -0.60 0.92", "N 0.20 -0.14 -1.12", "O -1.38 0.60 0.76", "Hf 1.98 1.33 0.52", "Hf 1.55 -1.24 -2.11", "Hf -0.69 1.34 -2.14", "Hf -0.46 -1.19 0.55", "Hf -3.21 1.44 0.50", "Hf 1.69 -1.24 2.93", "Hf -1.02 1.34 2.89", "O 2.52 0.63 2.66", "O 0.21 0.10 -3.54", "O -2.94 0.59 2.63", "O -0.23 -0.52 2.79"]}, "Bader_charges_and_volumes_in_r²SCAN": "N -1.67 e and 12.9 Å³; O -1.35 e and 11.7 Å³; O -1.32 e and 10.5 Å³", "elastic_dipole_eV": {"r²SCAN": [-2.5, 10.9, 27.9, 5.4, -3.4, -2.0], "HSE06": [-2.9, 11.2, 27.5, 5.7, -3.3, -1.9], "PBEsol": [-1.0, 10.8, 26.5, 5.2, -3.3, -1.9]}, "relaxation_volume_Å3": {"r²SCAN": 8.7, "HSE06": 8.4, "PBEsol": 9.1}, "relaxation_volume_with_the_Fermi_level_at_the_conduction_band_Å3": {"r²SCAN": 3.3, "HSE06": 4.2, "PBEsol": 3.6}}, "hop": {"largest_moves_between_its_ends": "N by (-1.3, -0.7, -0.5) Å, O by (0.2, 0.3, 0.9) Å and O by (-0.3, 0.5, -0.7) Å", "barrier_eV": {"r²SCAN": 1.38, "HSE06": 1.43, "PBEsol": 1.27}, "migration_dipole_eV": {"r²SCAN": [-8.2, -4.9, 2.3, 5.4, -3.4, -2.0], "HSE06": [-8.6, -4.9, 2.3, 5.7, -3.3, -1.9], "PBEsol": [-6.4, -3.9, 2.2, 5.2, -3.3, -1.9]}, "migration_volume_Å3": {"r²SCAN": -2.6, "HSE06": -2.8, "PBEsol": -1.8}, "slopes_of_the_barrier": {"meV_per_%_of_biaxial_strain": {"(0 0 1)": {"r²SCAN": 144, "HSE06": 149, "PBEsol": 118}}, "meV_per_%_of_strain_under_uniaxial_stress": {"[1 0 0]": {"r²SCAN": 71, "HSE06": 76, "PBEsol": 56}}}, "classical_rates_with_an_assumed_prefactor_of_1e13_per_s": {"at_400_°C": {"log10_of_hops_per_s": {"r²SCAN": 2.6, "HSE06": 2.3, "PBEsol": 3.5}, "factor_at_1_GPa_of_pressure": {"r²SCAN": 1.3, "HSE06": 1.3, "PBEsol": 1.2}, "range_of_the_methods_in_decades": 1.2}}}, "agreement_of_the_methods": "Each of the defect's volumes and slopes has 3 methods. Of the 7 that aren't close to zero, they agree on every sign, and their range is a median 21% of the largest size.", "series_in_r²SCAN": {"hydrostatic_pressure": {"volume_change_%": [-1.5, 0.0, 1.5], "pressure_GPa": [3.49, 0.0, -3.19], "lowest_form": {"mean_distance_from_N_to_its_4_nearest_Hf_Å": [2.117, 2.128, 2.138]}, "saddle": {"mean_distance_from_N_to_its_3_nearest_Hf_Å": [2.02, 2.029, 2.038]}, "barrier_eV": [1.333, 1.383, 1.441]}, "biaxial_strain_on_(0 0 1)": {"strain_%": [-2.0, -1.0, 0.0, 1.0, 2.0], "stress_GPa": [-10.48, -5.03, 0.0, 4.53, 8.4], "volume_change_per_unit_strain": 1.4, "lowest_form": {"mean_distance_from_N_to_its_4_nearest_Hf_Å": [2.109, 2.119, 2.128, 2.137, 2.144]}, "saddle": {"mean_distance_from_N_to_its_3_nearest_Hf_Å": [2.013, 2.023, 2.029, 2.033, null]}, "barrier_eV": [1.159, 1.241, 1.383, 1.538, null]}, "uniaxial_stress_along_[1 0 0]": {"strain_%": [-1.0, 0.0, 1.0], "stress_GPa": [-3.38, 0.0, 3.15], "volume_change_per_unit_strain": 0.52, "lowest_form": {"mean_distance_from_N_to_its_4_nearest_Hf_Å": [2.125, 2.128, 2.13]}, "saddle": {"mean_distance_from_N_to_its_3_nearest_Hf_Å": [2.028, 2.029, 2.03]}, "barrier_eV": [1.315, 1.383, 1.462]}}, "run_times": ["r²SCAN relaxation and search for lower states of the perfect supercell, in the DFT code (144 atoms): 171 s on 16 vCPUs (AMD EPYC).", "r²SCAN relaxation and search for lower states, in the DFT code, 2 runs (145 atoms): 149 to 209 s each on 16 vCPUs (AMD EPYC, Intel Xeon).", "r²SCAN relaxations and searches for lower states under strain of the perfect supercell, in the DFT code, 3 runs (144 atoms): 252 to 462 s each on 16 vCPUs (AMD EPYC).", "r²SCAN relaxations and searches for lower states under strain, in the DFT code (145 atoms): 1,876 s on 16 vCPUs (Intel Xeon).", "r²SCAN saddle search and search for lower states, in the DFT code (145 atoms): 1,011 s on 16 vCPUs (Intel Xeon).", "r²SCAN saddle searches and searches for lower states under strain, in the DFT code (145 atoms): 2,111 s on 16 vCPUs (AMD EPYC).", "HSE06 relaxation and search for lower states of the perfect supercell, in the DFT code (144 atoms): 43 s on one H200.", "HSE06 relaxation and search for lower states, in the DFT code (145 atoms): 39 s on one H200.", "HSE06 saddle search and search for lower states, in the DFT code (145 atoms): 45 s on one H200.", "PBEsol relaxation and search for lower states of the perfect supercell, in the DFT code (144 atoms): 105 s on 8 vCPUs (AMD EPYC).", "PBEsol relaxation and search for lower states, in the DFT code (145 atoms): 176 s on 8 vCPUs (Intel Xeon).", "PBEsol saddle search and search for lower states, in the DFT code (145 atoms): 211 s on 8 vCPUs (Intel Xeon)."]}